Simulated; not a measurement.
{"material": "amorphous SiO₂/largely crystalline HfO₂ with an oxide layer of 75% Pa and 25% B", "family": "dipole layers between amorphous silica and largely crystalline hafnia", "design": {"dopant": "B", "codopant": "Pa", "share": 75}, "added_cations_1e14_per_cm2": {"B": 1.81, "Pa": 5.44}, "method": "Learned potentials made this structure. NEP89 quenched the two films, and PET-MAD relaxed them, and then, with every mass set to 25 u, melted the middle of the stack at 5000 K, held it at 3200 K for 4.5 ps, cooled it to 1400 K in 9 ps and then to 100 K, and relaxed it. r²SCAN at 500 eV (PAW, Γ point, dipole correction) then relaxed it for up to 12 steps, towards 0.12 eV/Å. Atoms tagged 0 stayed where the potentials put them, and those tagged 2 moved as one body. The undoped stacks' and crystalline oxides' values were calculated beforehand in the DFT code, with the same PAW files. A threshold shift is the vacuum step of a blank, which is the same stack with a layer of HfO₂, less this stack's.", "check_against_measurements": "This method missed its check: for six elements, differences between mean shifts were 0.32 V off, where 0.25 was allowed and predicting no change gives 0.44. That supports a large change's direction, and not its size. The other quantities are unchecked. No measured shift was compared for B. No measured shift was compared for Pa.", "limits": "There is no silicon channel, gate metal or fixed charge, and the layer was put at the interface by hand. The potentials have no explicit long-range electrostatics. PET-MAD's energies favour large dipoles more than r²SCAN's do, so it probably exaggerates differences between layers. The slab's free faces can set its gap. The melt's height is fixed by an assumed volume for each oxide, which the added thickness mostly repeats.", "note": "This is one small glass. Its step scatters from glass to glass by 0.6 to 1.2 V, depending on the layer, so only the mean of many is a prediction. A state's shares are as the DFT code divides it among the atoms, and another division would give other shares.", "zero_of_the_shifts": "The blank only adds HfO₂ to HfO₂, which should shift nothing, yet its vacuum step lies 0.26 ± 0.05 V from that of the stack with no layer, for an unknown cause. So the zero of these shifts is unsure by about that much, and those from the blank were mostly more negative than the measured ones. This layer's mean shift is negative from the blank and positive from the stack with no layer, so the calculation doesn't show which way it moves a threshold.", "threshold_shift_of_all_cells_V": {"mean": -0.244, "standard_error": 0.064, "cells": 126, "mean_from_the_stack_with_no_layer": 0.022}, "r2SCAN": {"vacuum_step_hafnia_less_silica_eV": -0.153, "slab_gap_eV": 3.036, "highest_filled_state_shares": {"O": 0.95, "Si": 0.0, "Hf": 0.05, "Pa": 0.0, "B": 0.0}, "lowest_empty_state_shares": {"O": 0.12, "Si": 0.0, "Hf": 0.0, "Pa": 0.87, "B": 0.0}, "threshold_shift_V": -1.236, "largest_force_left_eV_per_angstrom": 0.087, "dopants": {"B": {"effective_coordination_number": 2.98, "oxygen_bond_angstrom": 1.368, "share_of_its_oxygens_on_Si": 0.0, "share_of_its_oxygens_on_Hf": 0.5}, "Pa": {"effective_coordination_number": 5.88, "oxygen_bond_angstrom": 2.192, "share_of_its_oxygens_on_Si": 0.0, "share_of_its_oxygens_on_Hf": 0.7}}, "Si_O_Si_bridges": 48, "oxygens_on_one_Si": 0, "O_O_bonds": 0}, "structure_from_the_learned_potentials": {"cell_angstrom": [10.5, 10.5, 30.0], "elements": "O O O Si O O Si Si O O O O O O Si O O Si Si O O O Si O O Si Si Si Si O O O Si Si O O O O O O O O O Si O Si O O O O O O Si Si Si O Si O Si O Si O O Si O Si Si O O O O O O O Hf O O O Hf O O O Hf O O O O Hf Hf Hf O Hf Hf Hf O Hf Hf O Hf O Hf Hf O O O Hf Hf O O O O O Hf O O O Hf O O O Hf Hf O Hf O Hf Hf O O O O O O O O O Hf O O O O O O O O Pa O O O O O Pa Pa O Pa Pa B O O O Pa O O B O O O O O O", "tags": "00101011101100111000011000001111010101111000110011001100011111110000110021212221121112122211212111211121221221111212221222212111111222112222121211111111111111111111111111", "positions_angstrom": [[1.993, 1.491, 9.082], [4.124, 2.274, 7.685], [2.088, 9.039, 12.588], [9.264, 4.665, 6.161], [8.844, 9.155, 10.412], [5.684, 2.677, 5.654], [4.76, 10.103, 9.703], [3.645, 3.799, 11.437], [7.994, 1.061, 10.373], [8.797, 4.752, 7.715], [7.346, 8.153, 12.29], [0.927, 5.701, 9.866], [2.145, 7.383, 8.145], [10.11, 0.345, 8.837], [6.243, 5.176, 10.771], [9.998, 8.305, 12.596], [3.593, 3.521, 9.864], [0.971, 0.713, 8.075], [4.201, 2.12, 6.079], [4.209, 0.537, 5.717], [8.827, 8.846, 6.17], [3.977, 2.518, 12.349], [8.663, 10.419, 9.424], [0.707, 1.694, 6.792], [6.186, 9.282, 6.15], [2.077, 8.446, 6.912], [9.853, 7.606, 6.48], [4.667, 9.713, 6.538], [4.911, 1.272, 11.995], [4.675, 7.972, 12.222], [7.488, 4.857, 11.754], [6.513, 4.456, 9.346], [0.854, 7.152, 9.11], [8.814, 3.952, 11.524], [7.365, 2.613, 7.784], [2.514, 3.034, 15.943], [4.688, 10.034, 8.126], [3.463, 9.448, 10.436], [1.432, 6.594, 12.319], [0.878, 8.224, 10.334], [4.33, 10.452, 12.776], [10.065, 7.369, 8.107], [2.804, 2.816, 5.506], [7.881, 3.848, 8.702], [4.889, 1.079, 10.371], [7.932, 1.28, 11.993], [1.689, 9.894, 7.517], [1.978, 3.761, 7.783], [10.118, 4.753, 11.962], [4.883, 4.836, 11.601], [3.549, 8.567, 6.237], [7.71, 10.076, 8.174], [3.582, 9.184, 12.043], [1.031, 5.304, 11.453], [2.926, 2.761, 8.652], [8.186, 3.61, 5.488], [1.425, 3.113, 6.398], [6.022, 9.289, 10.322], [8.687, 9.015, 12.027], [8.537, 10.474, 12.705], [6.059, 8.028, 11.332], [8.754, 2.599, 12.396], [6.413, 1.493, 12.498], [0.949, 8.08, 11.96], [9.304, 6.249, 5.744], [7.235, 2.443, 6.162], [7.643, 9.903, 6.563], [7.726, 0.898, 5.872], [8.877, 3.563, 9.947], [2.176, 4.256, 11.847], [0.268, 4.088, 5.827], [0.856, 7.983, 5.929], [8.079, 4.832, 24.46], [9.134, 8.414, 20.822], [1.535, 3.079, 24.084], [3.773, 7.881, 14.965], [8.077, 1.332, 24.455], [0.064, 10.08, 22.698], [9.45, 8.329, 22.985], [1.397, 1.376, 20.684], [6.413, 7.704, 14.764], [0.062, 3.081, 22.696], [5.104, 8.165, 19.075], [1.185, 6.826, 18.614], [9.149, 4.777, 20.8], [2.787, 10.087, 22.501], [3.935, 8.34, 20.797], [1.536, 10.08, 24.086], [1.536, 6.578, 24.08], [6.787, 6.579, 24.088], [9.067, 2.92, 18.81], [2.508, 3.08, 20.344], [4.202, 8.332, 22.982], [2.468, 10.042, 20.285], [2.83, 8.332, 24.452], [7.711, 10.149, 20.407], [7.768, 6.574, 20.426], [6.646, 8.459, 20.492], [6.783, 3.079, 24.084], [0.79, 10.035, 19.128], [7.836, 3.137, 20.439], [2.163, 1.288, 16.742], [0.387, 1.331, 24.512], [6.547, 3.286, 18.813], [2.83, 4.829, 24.45], [9.45, 1.33, 22.985], [10.426, 1.354, 19.214], [5.639, 8.333, 24.512], [5.312, 3.079, 22.694], [6.646, 1.332, 20.442], [8.713, 10.45, 18.666], [1.043, 7.811, 15.706], [8.94, 0.032, 16.54], [2.788, 6.581, 22.496], [3.9, 3.319, 18.859], [5.314, 6.581, 22.698], [4.197, 1.329, 22.984], [0.389, 4.832, 24.51], [3.382, 5.23, 15.472], [8.038, 10.08, 22.501], [6.785, 10.08, 24.084], [9.448, 4.83, 22.985], [8.08, 8.33, 24.458], [5.243, 4.884, 19.215], [0.389, 8.327, 24.511], [2.48, 6.563, 20.404], [10.367, 8.274, 19.211], [5.754, 9.968, 18.443], [6.36, 6.572, 18.977], [10.008, 9.589, 15.124], [3.955, 1.27, 20.783], [8.036, 6.58, 22.502], [0.064, 6.579, 22.69], [5.638, 4.83, 24.509], [3.064, 8.781, 18.413], [6.678, 4.47, 14.708], [4.201, 4.83, 22.98], [5.636, 1.329, 24.511], [2.783, 3.075, 22.497], [2.829, 1.331, 24.46], [6.626, 4.828, 20.75], [8.034, 3.083, 22.5], [1.37, 8.248, 20.709], [5.316, 10.081, 22.692], [5.719, 4.956, 17.047], [7.312, 3.433, 16.591], [9.866, 8.609, 17.194], [1.177, 2.924, 18.651], [5.019, 7.738, 17.013], [1.571, 5.063, 16.855], [9.126, 6.584, 18.944], [10.383, 4.789, 18.497], [5.408, 6.009, 15.107], [3.77, 6.344, 18.811], [2.689, 7.29, 16.885], [5.091, 1.47, 18.753], [2.462, 4.375, 16.084], [2.988, 0.831, 18.464], [8.437, 1.896, 15.924], [9.056, 4.732, 16.905], [5.211, 9.42, 15.514], [0.229, 1.012, 17.066], [1.369, 4.845, 20.316], [10.476, 8.624, 15.947], [3.9, 4.859, 20.889], [3.389, 10.484, 15.846], [5.685, 1.918, 16.772], [9.17, 1.328, 20.884], [6.164, 6.732, 10.411], [7.063, 10.038, 15.907]]}, "structure_after_r2SCAN": {"cell_angstrom": [10.5, 10.5, 30.0], "elements": "O O O Si O O Si Si O O O O O O Si O O Si Si O O O Si O O Si Si Si Si O O O Si Si O O O O O O O O O Si O Si O O O O O O Si Si Si O Si O Si O Si O O Si O Si Si O O O O O O O Hf O O O Hf O O O Hf O O O O Hf Hf Hf O Hf Hf Hf O Hf Hf O Hf O Hf Hf O O O Hf Hf O O O O O Hf O O O Hf O O O Hf Hf O Hf O Hf Hf O O O O O O O O O Hf O O O O O O O O Pa O O O O O Pa Pa O Pa Pa B O O O Pa O O B O O O O O O", "tags": "00101011101100111000011000001111010101111000110011001100011111110000110021212221121112122211212111211121221221111212221222212111111222112222121211111111111111111111111111", "positions_angstrom": [[1.993, 1.491, 9.082], [4.124, 2.274, 7.685], [2.057, 9.105, 12.57], [9.264, 4.665, 6.161], [8.814, 9.157, 10.421], [5.684, 2.677, 5.654], [4.753, 10.119, 9.706], [3.639, 3.845, 11.426], [7.981, 1.08, 10.339], [8.797, 4.752, 7.715], [7.327, 8.13, 12.315], [0.932, 5.714, 9.874], [2.145, 7.383, 8.145], [10.11, 0.345, 8.837], [6.253, 5.199, 10.765], [9.982, 8.38, 12.619], [3.565, 3.539, 9.861], [0.971, 0.713, 8.075], [4.201, 2.12, 6.079], [4.209, 0.537, 5.717], [8.827, 8.846, 6.17], [3.944, 2.551, 12.33], [8.66, 10.419, 9.426], [0.707, 1.694, 6.792], [6.186, 9.282, 6.15], [2.077, 8.446, 6.912], [9.853, 7.606, 6.48], [4.667, 9.713, 6.538], [4.892, 1.325, 11.948], [4.608, 7.995, 12.209], [7.493, 4.848, 11.74], [6.53, 4.489, 9.333], [0.854, 7.152, 9.11], [8.826, 3.96, 11.51], [7.365, 2.613, 7.784], [2.26, 3.854, 16.199], [4.688, 10.034, 8.126], [3.441, 9.496, 10.433], [1.393, 6.648, 12.328], [0.852, 8.236, 10.327], [4.301, 10.525, 12.754], [10.065, 7.369, 8.107], [2.804, 2.816, 5.506], [7.881, 3.848, 8.702], [4.876, 1.114, 10.331], [7.91, 1.308, 11.954], [1.689, 9.894, 7.517], [1.978, 3.761, 7.783], [10.117, 4.776, 11.957], [4.886, 4.852, 11.553], [3.549, 8.567, 6.237], [7.71, 10.076, 8.174], [3.556, 9.236, 12.044], [1.026, 5.346, 11.47], [2.926, 2.761, 8.652], [8.186, 3.61, 5.488], [1.425, 3.113, 6.398], [5.998, 9.312, 10.368], [8.641, 9.027, 12.038], [8.45, 10.492, 12.678], [6.024, 8.041, 11.376], [8.78, 2.595, 12.36], [6.391, 1.593, 12.438], [0.92, 8.134, 11.959], [9.304, 6.249, 5.744], [7.235, 2.443, 6.162], [7.643, 9.903, 6.563], [7.726, 0.898, 5.872], [8.89, 3.566, 9.933], [2.189, 4.325, 11.865], [0.268, 4.088, 5.827], [0.856, 7.983, 5.929], [7.757, 5.596, 24.718], [8.811, 9.211, 21.074], [1.213, 3.844, 24.342], [3.419, 8.731, 15.329], [7.755, 2.097, 24.714], [-0.258, 10.845, 22.957], [9.128, 9.094, 23.243], [1.078, 2.118, 20.948], [5.943, 8.577, 14.737], [-0.26, 3.846, 22.955], [4.869, 8.896, 19.326], [0.9, 7.61, 18.887], [8.877, 5.512, 21.034], [2.465, 10.851, 22.759], [3.615, 9.112, 21.0], [1.214, 10.844, 24.344], [1.214, 7.343, 24.338], [6.465, 7.344, 24.346], [8.806, 3.676, 19.043], [2.214, 3.816, 20.603], [3.88, 9.096, 23.24], [2.176, 10.828, 20.572], [2.508, 9.096, 24.71], [7.321, 10.843, 20.652], [7.482, 7.311, 20.703], [6.324, 9.09, 20.873], [6.461, 3.844, 24.343], [0.578, 10.788, 19.335], [7.572, 3.872, 20.704], [1.878, 2.136, 17.085], [0.065, 2.095, 24.77], [6.274, 4.032, 19.079], [2.508, 5.594, 24.708], [9.128, 2.094, 23.243], [10.113, 2.068, 19.474], [5.317, 9.098, 24.77], [4.99, 3.843, 22.952], [6.349, 2.128, 20.779], [8.474, 11.119, 18.952], [0.694, 8.495, 15.918], [8.625, 0.701, 16.792], [2.466, 7.346, 22.754], [3.623, 4.062, 19.132], [4.992, 7.346, 22.956], [3.875, 2.094, 23.243], [0.067, 5.597, 24.768], [3.162, 6.084, 15.905], [7.716, 10.845, 22.759], [6.463, 10.845, 24.342], [9.126, 5.595, 23.243], [7.758, 9.094, 24.716], [4.957, 5.628, 19.509], [0.067, 9.092, 24.769], [2.192, 7.336, 20.656], [10.054, 9.074, 19.483], [5.672, 10.736, 19.078], [6.099, 7.3, 19.229], [9.53, 10.171, 15.321], [3.639, 2.064, 21.065], [7.714, 7.345, 22.76], [-0.258, 7.344, 22.948], [5.316, 5.594, 24.767], [2.906, 9.511, 18.479], [6.548, 5.341, 15.098], [3.879, 5.594, 23.238], [5.314, 2.094, 24.769], [2.461, 3.84, 22.755], [2.507, 2.096, 24.718], [6.334, 5.568, 21.026], [7.712, 3.848, 22.758], [1.066, 9.021, 20.963], [4.994, 10.846, 22.95], [5.475, 5.671, 17.351], [7.083, 4.126, 16.87], [9.586, 9.322, 17.45], [0.925, 3.601, 18.875], [4.979, 8.527, 17.193], [1.278, 5.825, 17.167], [8.88, 7.344, 19.251], [10.112, 5.548, 18.784], [5.292, 6.877, 15.625], [3.507, 7.112, 19.055], [2.325, 8.007, 17.148], [4.862, 2.233, 19.108], [2.226, 5.181, 16.409], [2.805, 1.553, 18.757], [8.163, 2.575, 16.174], [8.774, 5.48, 17.213], [4.845, 10.245, 15.687], [-0.034, 1.679, 17.274], [1.088, 5.587, 20.526], [10.112, 9.278, 16.161], [3.589, 5.631, 21.139], [3.088, 11.438, 16.04], [5.486, 2.611, 17.118], [8.861, 2.085, 21.125], [6.162, 6.761, 10.431], [6.705, 10.71, 16.303]]}, "run_times": ["melt and quench of 2 cells with the learned potential PET-MAD, 64 runs (170 atoms): 2,174 to 5,826 s each on 4 vCPUs (AMD EPYC, Intel Xeon).", "r²SCAN relaxation, 128 runs (170 atoms): 224 to 2,794 s each on 16 vCPUs (AMD EPYC, Intel Xeon).", "HSE06 single point, 4 runs (170 atoms): 547 to 1,471 s each on 16 vCPUs (AMD EPYC, Intel Xeon)."]}